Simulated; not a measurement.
{"formula": "BaIn4", "space_group": "I4/mmm", "property": "dilute substitutional solute", "of": {"solute": "Cu"}, "method": {"name": "r²SCAN supercell, relaxed in a fixed cell and corrected for its strain", "program": "our DFT code", "known_error": "In pure non-magnetic metals, plain r²SCAN missed 22 measured heats of solution by 0.13 eV on average and up to 0.5, 32 changes of volume by 0.6 Å³ and up to 3.8, with transition metals' the worst, and 18 bindings with a vacancy by 0.07 eV and up to 0.2, and all three heats at saturation were 0.3 to 0.7 eV too high; no compound was checked."}, "notes": ["One atom of Cu took the place of one of In or Ba in a supercell of 50 atoms that repeats every 11.2 Å, and the atoms were relaxed in the fixed cell. Each of three unlike sites was calculated.", "An element's sites are numbered in the order in which the structure lists them."], "caution": "Some of these results are doubtful; see the notes after them.", "structure": {"cell": {"a": 5.006, "c": 12.103}, "sites": [["Ba", "2a", 0, 0, 0], ["In", "4d", 0, 0.5, 0.25], ["In", "4e", 0, 0, 0.3828]], "relaxed_in": "r²SCAN", "starting_structure": "a calculated one from the Materials Project"}, "values": {"replaces": "In", "site": ["In", "4e", 0, 0, 0.3828], "heat_of_solution_from_its_element_eV": 0.07, "chemical_potential_of_the_replaced_atom_for_that_heat_from_its_element_eV": -0.3, "heat_of_solution_at_saturation_eV": 0.07, "change_of_volume_Å3_per_solute_atom": -20.1}, "ground_state": {"method": "r²SCAN", "program": "our DFT code", "energy_above_hull_meV_per_atom": 0, "magnetic_order": "none"}, "repeats": [{"of": "a solute", "report": ["Cu as a solute, by VASP in r²SCAN, with the atoms where our DFT code left them, and our DFT code's values in brackets: its heat of solution is 0.06 eV (0.07), its heat at saturation is 0.06 eV (0.07) and it changes the volume by −16.9 Å³ (−20.1).", "Only the sites that gave those values were repeated. The repeat keeps the first calculation's atoms and supercell, so it doesn't show whether a lower form was missed, or test the supercell's size. It takes the first calculation's corrections for finer k-points and for the cell's swelling, its bulk modulus, and its chemical potentials as counted from the elements."], "run_times": {"this_calculation": ["Our DFT code, r²SCAN single point (5 atoms, 120 k-points): 9 s on 4 vCPUs (AMD EPYC)."]}}], "notes_on_the_results": {"notes": ["Its heat of solution on In2 is 0.07 eV, counted from fcc Cu (space group Fm-3m). That is for the growth of the host that favours the solute most, with a chemical potential, counted from the element at 0 K, of −0.30 eV for In, in equilibrium with solid BaIn₂ from the Materials Project. The heat would be 0.40 eV on In1 and 1.57 eV on Ba, in the growth that favours each. So those differences needn't be site preferences. The Cu prefers the site of In2 to that of Ba by 2.64 eV where the host is grown poorest in In, and the site of In2 to that of Ba by 1.21 eV where it is poorest in Ba. None of the compounds of Cu that were calculated would form first in that growth, so the heat at saturation is the same. The higher the heat at saturation, the less dissolves.", "With the Cu on In2, relaxing moves the nearest atoms: 5 In by 0.25 Å inwards on average. The Cu ends 0.07 Å off the site, and as nearest neighbours has 5 In at 2.60 to 2.72 Å. By the cell's stress and the host's bulk modulus, each atom of Cu would shrink the crystal by 20.1 Å³, or 66% of a mean atom's volume. For the fixed cell's strain, 0.02 eV has been taken off its energy there. For a large misfit, larger cells changed the heats by up to 0.2 eV in our three tests, and may change them by more. The Cu has next to no moment.", "On In1 the Cu would change the volume by −19.0 Å³, and has 8 In at 2.69 to 3.89 Å and 1 Ba at 3.69 Å. On Ba it would change the volume by −22.0 Å³, ends 1.84 Å off the site, and has 6 In at 2.64 to 3.05 Å.", "No site between the atoms was calculated. Each cell was relaxed again after the Cu had been pushed 0.3 Å off its place, so that no symmetry could hold it. That lowered the cell's energy by 0.89 eV for the lone Cu on Ba, and the results above are for that form. A lower form may still have been missed. Zero-point motion and the entropy of vibrations are left out.", "The remaining notes are on the crystal's structure and ground state.", "Learned potentials relaxed some other structures of this formula and put them higher, and DFT didn't calculate them, so one may still be lower."]}, "run_times": {"this_property": ["Our DFT code, r²SCAN single point, 15 runs: from 19 s (5 atoms, 960 k-points) to 4.3 min (50 atoms, 96 k-points) on 16 vCPUs, summing to 33 min.", "Our DFT code, r²SCAN relaxation in a fixed cell, 10 runs (50 atoms, 12 k-points): from 31 s (5 steps) to 2.3 min (14 steps) on 16 vCPUs (AMD EPYC), summing to 11 min.", "Its runs, timed or not, include those on the perfect crystal, but not any shared ones behind its elements' energies and its competing phases."]}}